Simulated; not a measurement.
{"formula": "CaY2Rh2", "space_group": "P4/mbm", "property": "orbital make-up of the electronic states", "method": {"name": "r²SCAN, with Löwdin's projections of the states", "program": "our DFT code", "known_error": "In our tests on 61 crystals, our DFT code and VASP agreed within 0.05 eV on a centre and 1 point on a share nine times in ten, but another choice of orbitals often changes a share by 10 to 60% of itself, and typically moves a centre by 0.1 eV, or by 0.3 for an early metal's d and 0.7 for a metal's p."}, "notes": ["Our DFT code projects the states on free atoms' orbitals, made orthogonal by Löwdin's method, and our own script averages over energy, so counts and shares are approximate.", "A shell's centre is the mean energy of the middle 80% of its filled states, over all its element's atoms, and its marks are the means around their 10% and 90% points. Its count includes its share of the bonds, so a formally empty shell has one too.", "Energies are from the Fermi level, and states are counted down to −12 eV, or −17 for Y 4d. A shell may have gaps between its marks, so its centre is a mean and needn't be a level. Weight in a distant band can pull a mark far out, and the centre too.", "Densities of states are of both spins, and are converged to about 5%, except beside narrow peaks and in dips. Those at the Fermi level are averaged over about 0.1 eV, so beside a steep edge they take in its tail.", "The rest of the states lies in shells that aren't named, such as most elements' outer s, or in no orbital, as between the atoms. Most metals' empty p shells aren't projected on, so their neighbours' counts and shares take in part of that weight.", "The empty d shell of Ca is projected on for the shares, and not for the counts.", "The d shells of Ca and Y are wide enough to take in part of the neighbours' states, so their weight in the filled states and at the Fermi level can be too high."], "structure": {"cell": {"a": 7.948, "c": 3.617}, "sites": [["Ca", "2a", 0, 0, 0], ["Y", "4h", 0.1501, 0.6501, 0.5], ["Rh", "4g", 0.3556, 0.8556, 0]], "relaxed_in": "r²SCAN", "starting_structure": "a calculated one from the Alexandria database"}, "values": {"filled_shells": {"Y 4d": {"electrons_per_atom": 2.0, "centre_eV": -2.16, "lower_mark_eV": -3.2, "upper_mark_eV": -0.4}, "Rh 4d": {"electrons_per_atom": 8.6, "centre_eV": -2.22, "lower_mark_eV": -3.1, "upper_mark_eV": -1.3}}, "states_at_the_fermi_level_per_eV_per_atom": 0.57, "mean_states_per_eV_per_atom_in_ranges_from_the_fermi_level": {"−1.5 to 0 eV": 0.6, "−0.3 to 0 eV": 0.49, "0 to 0.3 eV": 0.45, "0 to 1.5 eV": 0.86}, "shares_at_the_fermi_level_percent": {"Y 4d": 39, "Rh 4d": 26, "Ca 3d": 10, "the rest": 24}, "states_at_the_fermi_level_per_eV_per_atom_of_its_element": {"Ca 3d": 0.28, "Y 4d": 0.56, "Rh 4d": 0.38}}, "ground_state": {"method": "r²SCAN", "program": "our DFT code", "energy_above_hull_meV_per_atom": 74, "magnetic_order": "none"}, "notes_on_the_results": {"notes": ["Within 1.5 eV of the Fermi level the density of states, per eV and atom and averaged over about 0.1 eV, is highest (1.31) at +1.30 eV. Within 1.5 eV of the Fermi level it is lowest (0.32) at −0.30 eV."]}, "run_times": {"this_property": ["Our DFT code, r²SCAN single point with density of states, 2 runs (10 atoms, 250 k-points, 1,458-point k-mesh for the density of states): 19 to 23 s each on 16 vCPUs (AMD EPYC).", "Of these, the runs added for the analysis of the shells (methods run: r²SCAN) used 5.1 vCPU-minutes.", "Of these, the runs added for the analysis of the Fermi level (methods run: r²SCAN) used 6.1 vCPU-minutes.", "A calculation may also rest on runs that weren't added for it."]}}